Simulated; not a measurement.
{"formula": "Pb2B2O5", "space_group": "P1", "property": "point defect", "of": {"defect": "interstitial O"}, "method": {"name": "DD-RSH-CAM supercell at one k-point, with the atoms held where r²SCAN left them after a search in PBEsol, and corrected for its size", "program": "VASP 6.6.1, with our DFT code for the band gap and the permittivities, and pydefect 0.10.1 for the correction"}, "notes": ["Charges from +2 to −2 were calculated, in a supercell of 108 atoms whose images lie 11.7 Å apart. There, at one mean-value k-point, away from Γ, VASP relaxed 18 defect structures with PBEsol, and then, with r²SCAN, the best at each charge that the defect held. A relaxation stops, often at its first step in the second functional, once it is predicted to gain under 4 meV more in the first or 8 meV in the second, and that gain is counted. One that runs out of steps may have up to 50 meV left. The size correction (after Kumagai and Oba) uses a static permittivity of 10.8 to 16.0 by axis.", "VASP then ran DD-RSH-CAM on six of the defect's structures and on the perfect cell, with the atoms held. Those are the states that were stable in r²SCAN or might become so, and the hybrid hasn't tested any other charge. The valence-band top is the perfect cell's highest level, moved by r²SCAN's step from its k-point to the true top, and the gap of 4.7 eV is DD-RSH-CAM's by our DFT code. These values leave out spin–orbit coupling, which narrows the ground state's gap by 0.14 eV. DD-RSH-CAM's share of exact exchange falls from 100% at short range to 24% at long range, which is the inverse of the crystal's electronic permittivity, and is half way between at 0.4 Å.", "Each charge's spin was chosen at a k-point that splits degenerate levels, and in PBEsol unless another came close there, so a higher one may be the true one. Only its likeliest places were calculated, so a lower one may have been missed. Only the nearest neighbours are listed, so longer bonds may be left out.", "The remaining notes are on the crystal's structure and ground state.", "The gap in r²SCAN is typically 20 to 30% too narrow, by our tests.", "With spin–orbit coupling a gap in r²SCAN is usually too narrow, so it needn't be nearer the real one than the gap without."], "caution": "Some of these results are doubtful; see the notes after them.", "structure": {"cell": {"a": 6.999, "b": 7.243, "c": 7.843, "alpha": 76.39, "beta": 76.63, "gamma": 73.66}, "sites": [["Pb", "1a", 0, 0, 0], ["Pb", "1a", 0.0168, 0.0841, 0.4871], ["Pb", "1a", 0.1926, 0.5564, 0.328], ["Pb", "1a", 0.566, 0.9541, 0.8559], ["Pb", "1a", 0.6642, 0.4707, 0.6621], ["Pb", "1a", 0.7514, 0.4872, 0.1711], ["B", "1a", 0.0431, 0.6396, 0.7983], ["B", "1a", 0.1895, 0.3099, 0.6991], ["B", "1a", 0.2023, 0.3453, 0.0069], ["B", "1a", 0.4906, 0.8596, 0.3942], ["B", "1a", 0.5234, 0.1634, 0.1583], ["B", "1a", 0.53, 0.1572, 0.4825], ["O", "1a", 0.0334, 0.2586, 0.0983], ["O", "1a", 0.0455, 0.1889, 0.7305], ["O", "1a", 0.0782, 0.5215, 0.6735], ["O", "1a", 0.117, 0.562, 0.9557], ["O", "1a", 0.305, 0.266, 0.8427], ["O", "1a", 0.3255, 0.2877, 0.5236], ["O", "1a", 0.3445, 0.3235, 0.1262], ["O", "1a", 0.4699, 0.9702, 0.2272], ["O", "1a", 0.4866, 0.6675, 0.4335], ["O", "1a", 0.5153, 0.9504, 0.5223], ["O", "1a", 0.614, 0.2102, 0.2933], ["O", "1a", 0.6627, 0.1712, 0.5965], ["O", "1a", 0.6709, 0.1463, 0.9938], ["O", "1a", 0.9023, 0.4318, 0.407], ["O", "1a", 0.9314, 0.8271, 0.7695]], "relaxed_in": "r²SCAN", "starting_structure": "a calculated one from the Materials Project"}, "values": {"host_band_gap_eV": 4.71, "stable_charges": null, "transition_levels": [{"charges": "+2/0", "above_valence_band_eV": null, "below_conduction_band_eV": null}, {"charges": "0/-1", "above_valence_band_eV": 2.38, "below_conduction_band_eV": 2.33}, {"charges": "-1/-2", "above_valence_band_eV": 2.58, "below_conduction_band_eV": 2.13}]}, "ground_state": {"method": "r²SCAN", "program": "our DFT code", "energy_above_hull_meV_per_atom": 0, "magnetic_order": "none"}, "notes_on_the_results": {"notes": ["The study in r²SCAN has these doubts. At a charge of +2, but for the move of the valence-band top to HSE06's, holes are bound hardly more deeply than in the perfect crystal, if at all, and may lie on the host. So that charge isn't counted. Whether a charge more positive than 0 is stable isn't known, since that turns on an energy that this method can't give. The hybrid ran only on its structures, so a level beside a charge of +2 isn't settled here either.", "As the Fermi level rises through the gap, the defect's charge seems to go from +2 to 0, then −1, then −2. (+2/0) isn't settled, and came out 1.21 eV above the valence-band top and 3.50 eV below the conduction-band bottom. It takes more than one electron at once, but there the charge +1 lies 0.05 eV higher, so near that a negative U isn't shown. (0/−1) lies 2.38 eV above the valence-band top and 2.33 eV below the conduction-band bottom. (−1/−2) lies 2.58 eV above the valence-band top and 2.13 eV below the conduction-band bottom.", "Counting from the valence-band top, the study from r²SCAN's energies, in HSE06's gap of 3.8 eV, has (+2/0) at 0.71 eV; (0/−1) at 1.83 eV; (−1/−2) at 1.85 eV. That puts (+2/0) 3.05 eV, (0/−1) 1.94 eV and (−1/−2) 1.92 eV below HSE06's conduction-band bottom. Not all of that study's levels are settled.", "At a charge of −2, it has 1 B at 1.46 Å. At a charge of −1, with one unpaired electron and 54% of the atoms' spin on one O, it has 3 Pb at 2.18 to 2.42 Å. At a charge of 0, it has 2 Pb at 2.02 to 2.42 Å. At a charge of +2, it has 2 Pb at 2.11 Å.", "At a charge of 0, DD-RSH-CAM leaves a force of 0.8 eV/Å, net of any in the perfect cell, on an atom, so that state might gain up to some tenths of an eV by relaxing.", "The charge −1 is stable by only 0.10 eV, which is within this method's error, so it may not be stable at all. In our tests on nine oxides of Zn, Cd or main-group metals, DD-RSH-CAM's gap was always wider than the measured one, by 0.7 eV on average. So this gap may be too wide, and levels may lie nearer one edge or both than is given."], "on_the_method": {"known_error": "This sort of defect wasn't checked systematically, but donors' levels deeper than 0.1 eV were 0.4 eV from measured ones on average, and anion vacancies' 0.2 eV."}}, "run_times": {"this_property": ["Our DFT code, r²SCAN DFPT permittivity and Born charges with their ground state (27 atoms, 36 k-points, further k-points of its own for the field's response): 22 s on 16 vCPUs (AMD EPYC).", "Our DFT code, RPA@r²SCAN dielectric matrix at one q-point with its ground state (27 atoms, 2 k-points, 1,523 empty bands, 150 eV screening cutoff): 48 s on 16 vCPUs (Intel Xeon).", "Our DFT code, DD-RSH-CAM single point (27 atoms, 18 k-points): 2.0 min on 16 vCPUs (Intel Xeon).", "Our DFT code, DD-RSH-CAM's screened stand-in single point with band energies (27 atoms, 18 k-points, bands at 4 k-points): 2.9 min on 16 vCPUs (Intel Xeon).", "Our DFT code, r²SCAN single point (27 atoms, 36 k-points): 12 s on 16 vCPUs (AMD EPYC).", "Our DFT code, HSE06 single point with band energies (27 atoms, 18 k-points, bands at 4 k-points): 3.3 min on 16 vCPUs (AMD EPYC).", "Our DFT code, r²SCAN single point with band energies (27 atoms, 60 k-points, bands at 4 k-points): 17 s on 16 vCPUs (AMD EPYC).", "Our DFT code, r²SCAN DFPT Γ-point phonons, permittivity and Born charges with their ground state (27 atoms, 36 k-points, further k-points of its own for the field's response): 1.8 min on 16 vCPUs (AMD EPYC).", "pydefect, finite-size charge corrections, 33 runs: 2 to 8 s each on 4 vCPUs, summing to 1.8 min.", "Its runs, timed or not, include those on the perfect crystal, and the semilocal search for the defect's structures."]}}